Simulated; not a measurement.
{"formula": "BaH2I", "space_group": "Fmmm", "property": "Bader charges", "method": {"name": "r²SCAN+rVV10, with Bader's analysis of the density", "program": "our DFT code", "known_error": "In our tests on over 100 crystals, our DFT code's and VASP's mean charges of an element differed by 0.01 e in the median, and by about 0.3 e at most, in perchlorates, where our DFT code's match a calculation with all the electrons."}, "notes": ["Sites are numbered by element in the order of the structure's list, and are given only where an element's atoms differ by 0.05 e or more.", "A Bader charge is not an oxidation state: in a salt it's usually smaller, and in an alloy it also counts how the atoms share the space.", "Our own script averages the atoms' charges, and gives any maximum of the density on a bond between two like atoms of a non-metal or metalloid to those atoms.", "The values leave out spin–orbit coupling.", "The remaining notes are on the crystal's structure and ground state.", "The gap in r²SCAN+rVV10 is typically 20 to 30% too narrow, by our tests."], "structure": {"cell": {"a": 6.484, "b": 6.503, "c": 19.403}, "sites": [["Ba", "8i", 0, 0, 0.1797], ["H", "8f", 0.25, 0.25, 0.25], ["H", "8g", 0.0578, 0, 0], ["I", "8i", 0, 0, 0.3936]], "relaxed_in": "r²SCAN+rVV10", "starting_structure": "a calculated one from the Alexandria database"}, "values": {"mean_charges_e": {"Ba": 1.47, "H": -0.36, "I": -0.74}, "charges_of_unlike_sites_e": {"H1": -0.71, "H2": -0.01}, "mean_basin_volumes_Å3": {"Ba": 27.5, "H": 11.2, "I": 51.7}}, "ground_state": {"method": "r²SCAN+rVV10", "program": "our DFT code", "energy_above_hull_meV_per_atom": 31, "magnetic_order": "none"}, "notes_on_the_results": {"notes": ["The remaining notes are on the crystal's structure and ground state.", "The crystal's relaxation began in space group Cm with 8 atoms in the primitive cell, and ended within 0.03 Å of the higher symmetry of space group Fmmm."]}, "run_times": {"this_property": ["Our DFT code, r²SCAN+rVV10 single point with Bader charges (8 atoms, 180 k-points): 45 s on 4 vCPUs (Intel Xeon)."]}}